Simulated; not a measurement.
{"formula": "TbAuGe", "space_group": "P6_3mc", "property": "plasma frequency and Fermi velocity", "method": {"name": "r²SCAN", "program": "Our DFT code and BoltzTraP2 26.3.1", "known_error": "In our tests on 28 metals, its plasma frequencies missed the measured ones by 13% in the median and were mostly too high, most of all in the magnets Fe and FeSn, at 1.7 and 2.6 times the measured."}, "notes": ["BoltzTraP2 interpolated the bands from 336 irreducible k-points. The sums over the Fermi surface are at 300 K, without spin–orbit coupling. The plasma frequency is Drude's, unscreened. All electrons are taken to have one mean free path λ, which isn't calculated. Correlations that make electrons heavier are left out.", "The remaining notes are on the crystal's structure and ground state.", "Tb is calculated as trivalent, with its 4f electrons held in the core, so their moment and levels are left out. Its PAW file is pslibrary's, regenerated with an added f projector that was set by agreement with VASP.", "The ground state's values with spin–orbit coupling are our DFT code's without it, plus the changes that VASP finds in r²SCAN, since our DFT code can't add it with our PAW files that hold 4f electrons in the core."], "caution": "Some of these results are doubtful; see the notes after them.", "values": {"plasma_frequency_eV": 1.23, "rms_fermi_velocity_1e5_m_per_s": 2.96, "resistivity_times_mean_free_path_1e-16_ohm_m2": 140, "lowest_plasma_frequency_eV": 0.8, "highest_plasma_frequency_eV": 1.39, "resistivity_times_mean_free_path_along_best_axis_1e-16_ohm_m2": 111, "resistivity_times_mean_free_path_along_worst_axis_1e-16_ohm_m2": 296}, "structure": {"cell": {"a": 4.429, "c": 7.402}, "sites": [["Tb", "2a", 0, 0, 0], ["Au", "2b", "1/3", "2/3", 0.215], ["Ge", "2b", "1/3", "2/3", 0.791]], "relaxed_in": "r²SCAN", "starting_structure": "a calculated one from the Materials Project"}, "ground_state": {"method": "r²SCAN", "program": "our DFT code", "energy_above_hull_meV_per_atom": 0, "magnetic_order_without_4f_moments": "none"}, "notes_on_the_results": {"notes": ["The plasma frequency is 1.39 eV in the ab plane and 0.80 along c, with a root mean square of 1.23. On their own k-mesh, these sums have 0.14 states per eV and atom at the Fermi level.", "The resistivity times λ is 111 × 10⁻¹⁶ Ω m² in the ab plane and 296 along c, with a harmonic mean of 140.", "In this method it has few carriers, whose number rests on a slight overlap of the bands, so these figures are only rough."]}, "run_times": {"this_property": ["Our DFT code, r²SCAN single point with band energies, 2 runs (6 atoms, 486 k-points): 18 s (bands at 64 k-points) and 24 s (bands at 135 k-points) on 4 vCPUs (AMD EPYC).", "Our DFT code, r²SCAN single point with band energies, 3 runs (6 atoms, 486 k-points): from 9 s (bands at 336 k-points) to 14 s (bands at 320 k-points) on 16 vCPUs (AMD EPYC), summing to 36 s.", "BoltzTraP2, band interpolation and Boltzmann transport, 3 runs (6 atoms, 5 bands): from 4 s (64 irreducible k-points) to 5 s (336 irreducible k-points) on 4 vCPUs (AMD EPYC), summing to 13 s.", "Together these used 13 vCPU-minutes."]}}